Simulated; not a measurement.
{"formula": "NbCo6Al5", "space_group": "Cmmm", "property": "magnetocrystalline anisotropy and orbital moments", "method": {"name": "r²SCAN with spin–orbit coupling, in the projected form, by second variation, summed by tetrahedra, without the spins' canting", "program": "dft", "known_error": "On 20 ferromagnetic metals in our tests, given their measured structures and orders, it had the measured easy direction for 16 and the anisotropy constant within a factor of two for 10, but another order can reverse its sign. r²SCAN has no unique form for spins that can tilt. On 60 random magnets with small cells, in the DFT code but with smearing, older PAW data and coarser k-meshes, the spin–orbit part in its multicollinear form, which we trust less, differed from the projected form's by a median of 21%, and had the other sign for 6."}, "notes": ["The anisotropy is for 0 K, and includes the dipolar energy. We haven't tested the orbital moments against measurements.", "The remaining notes are on the crystal's structure and ground state.", "r²SCAN puts the magnetic metals Cr, Fe and Co too low in energy beside many of their compounds, so one that has been made can seem unstable, most of all where that element is among its competing phases.", "r²SCAN can give a metal moments that are too large, or that the real one lacks, and can choose the wrong order."], "values": {"anisotropy_constant_MJ_per_m3": 0.022, "anisotropy_energy_meV_per_magnetic_atom": 0.0033, "easy_axis": "b", "hard_axis": "c", "direction_is_clear_of_the_k_point_error": false, "orbital_moments_μB": {"spins along b": {"Co1": 0.031, "Co2": 0.031}, "spins along a": {"Co1": 0.031, "Co2": 0.03}}}, "structure": {"cell": {"a": 4.118, "b": 12.365, "c": 5.672}, "sites": [["Nb", "2a", 0, 0, 0], ["Co", "4l", 0, 0.5, 0.2537], ["Co", "8n", 0, 0.1671, 0.2528], ["Al", "2d", 0, 0, 0.5], ["Al", "4i", 0, 0.3303, 0], ["Al", "4j", 0, 0.3333, 0.5]], "relaxed_in": "r²SCAN", "starting_structure": "a calculated one from the Alexandria database"}, "ground_state": {"method": "r²SCAN", "program": "dft", "energy_above_hull_meV_per_atom": 39, "magnetic_order": "antiferromagnetic"}, "notes_on_the_results": {"notes": ["In the calculated order, spins are opposed in all of the Co1–Co1 pairs at 2.79 Å and in all of the Co2–Co2 pairs at 2.80 Å. An element's sites are numbered as they come in the structure. The real crystal's pattern can be another.", "Spin–orbit coupling is added to the collinear state by second variation. In r²SCAN the spin moments within atomic spheres are Co1 ±0.93, Co2 ±0.89 μB.", "The easiest direction comes out as b. Spins along a cost 0.0033 meV per magnetic atom more, and along c, the hardest, 0.0543. The barrier between the first two is K = 0.022 MJ/m³, to within about 0.089 from the k-points and how they are summed. K is too near its error, so which direction is easier isn't settled.", "In meV per magnetic atom, the energy along a less that along b is made of +0.0033 from spin–orbit coupling in second variation with smearing, +0.0000 from removing the smearing and +0.0000 from the dipolar fields between the atoms (without a sample's shape). Half the change in each element's spin–orbit energy is Nb −0.0015, Co +0.0057, Al +0.0002. That splits what two elements cause together equally between them, and would add up to the first part if second order were exact.", "Orbital moments are means over a site's atoms, projected on orthogonalised (Löwdin) atomic orbitals, in second variation, and positive where parallel to the atom's spin.", "The dipolar part is summed over the spin density of the run without spin–orbit coupling. It leaves out each atom's field on itself, taking an atom to be all the points that lie nearest to it.", "In its projected form, r²SCAN sees the spin density only along the direction that is being tested, so a tilt of the spins away from that direction has no exchange field. Symmetry lets the spins cant when they lie along some of these directions. The projected form leaves out the energy of that canting, which can exceed the whole anisotropy, and reverse its sign.", "The finest k-mesh has 8,505 points. The directions' energies are summed on it by tetrahedra, which have no smearing but converge more slowly with the k-mesh. The density, the spin and orbital moments and the elements' shares have a Gaussian smearing of 0.1 eV. The PAW data and the cutoff, of 561 eV, are the defaults of the DFT code."]}, "run_times": {"this_property": ["r²SCAN single point (12 atoms, 315 k-points, spin-polarised): 87 s on 4 vCPUs (Intel Xeon).", "NumPy and SciPy, dipolar sum over the spin density: 12 s on 4 vCPUs (Intel Xeon).", "r²SCAN single point with force-theorem magnetic anisotropy, continued from the converged state, 2 runs (12 atoms, 315 k-points, spin-polarised): 18 min (2,520-point k-mesh for the non-self-consistent bands) and 42 min (8,505-point k-mesh for the non-self-consistent bands) on 4 vCPUs (Intel Xeon).", "Together these used 4.1 vCPU-hours."]}}